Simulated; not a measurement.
{"formula": "InAlS3", "space_group": "Cmc2_1", "property": "one free layer's structure and bands, and the energy to peel it off the crystal", "method": {"name": "r²SCAN+rVV10, with HSE06 for the gap that is marked so", "program": "dft", "known_error": "In our tests its exfoliation energies lay within the wide scatter of measurements for three crystals and 35% under the one measurement for a fourth, the gaps of 11 monolayers were on average a fifth narrower than tunnelling spectra give on a substrate (which itself narrows them), and the ionisation energies of three dichalcogenides were within 0.15 eV of the usual values on a substrate, so that with the narrow gaps their affinities came out 0.4 to 0.6 eV too large, while wide-gap BN's ionisation energy was 1.5 eV too small. Those tests were all without HSE06."}, "notes": ["The layer's values leave out spin–orbit coupling.", "The shortest contact between the crystal's layers is S–S.", "The layer was relaxed with about 14 Å of vacuum between its images, keeping its symmetry, and wasn't tested for distortions or unstable vibrations. Its cell is converged to about 0.3% by its stress, with any steps made between relaxations in fixed cells.", "The space group and the ground state are the bulk crystal's, as are the sizes of the errors in the later notes, though their warnings about the method hold for the layer too.", "The remaining notes are on the crystal's structure and ground state.", "The gap in r²SCAN+rVV10 is typically 20 to 30% too narrow, by our tests."], "caution": "Some of these results are doubtful; see the notes after them.", "structure": {"free_layer": {"layer_group_in_its_standard_setting": "pm2_1n", "cell": {"a": 3.753, "b": 6.148, "gamma": 90.0}, "columns": ["element", "x", "y", "height_Å"], "atoms": [["In", 0.5, 0.5301, -1.618], ["In", 0.0, 0.0301, 1.618], ["Al", 0.0, 0.9701, -2.601], ["Al", 0.5, 0.4701, 2.601], ["S", 0.5, 0.8298, -3.562], ["S", 0.0, 0.3301, -2.804], ["S", 0.0, 0.7901, -0.585], ["S", 0.5, 0.29, 0.585], ["S", 0.5, 0.83, 2.804], ["S", 0.0, 0.3298, 3.562]], "relaxed_in": "r²SCAN+rVV10"}, "bulk_crystal": {"cell": {"a": 3.763, "b": 19.274, "c": 6.139}, "sites": [["In", "4a", 0, 0.1665, 0], ["Al", "4a", 0, 0.3857, 0.0603], ["S", "4a", 0, 0.065, 0.7016], ["S", "4a", 0, 0.2808, 0.2391], ["S", "4a", 0, 0.3949, 0.6996]], "relaxed_in": "r²SCAN+rVV10", "starting_structure": "a calculated one from the Alexandria database"}}, "values": {"exfoliation_energy_meV_per_Å2": 16.0, "exfoliation_energy_meV_per_atom": 37, "layer_band_gap_eV": 2.79, "layer_gap_is_direct": true, "layer_valence_top_at": "Γ", "layer_conduction_bottom_at": "Γ", "layer_band_gap_hse06_eV": 3.28, "layer_ionisation_energy_eV": 7.24, "layer_electron_affinity_eV": 4.45, "layer_magnetic_order": "none", "layer_thickness_between_outermost_nuclei_Å": 7.12, "layer_strain_when_freed_percent": {"least": -0.3, "greatest": 0.1}, "layer_spacing_in_the_crystal_Å": 9.64, "shortest_contact_between_layers_Å": 3.78}, "ground_state": {"method": "r²SCAN+rVV10", "program": "dft", "energy_above_hull_meV_per_atom": 3, "magnetic_order": "none"}, "notes_on_the_results": {"notes": ["Where the edges lie is less sure than the gap, since other valleys may come close.", "In HSE06, by the DFT code, at the same positions and without spin–orbit coupling, the layer's gap is 3.28 eV, direct or nearly so. The crystal's gap in HSE06 is 3.01 eV."]}, "run_times": {"this_property": ["r²SCAN+rVV10 single point, 8 runs (10 atoms): from 10 s (72 k-points) to 16 s (24 k-points, cell with vacuum) on 4 vCPUs (AMD EPYC), summing to 1.7 min.", "r²SCAN+rVV10 relaxation in a fixed cell, 4 runs (10 atoms, 24 k-points, cell with vacuum): from 21 s to 26 s (both of those: 4 steps) on 4 vCPUs (AMD EPYC), summing to 94 s.", "r²SCAN+rVV10 single point with band energies (10 atoms, 24 k-points, bands at 57 k-points, cell with vacuum): 17 s on 16 vCPUs (AMD EPYC).", "r²SCAN+rVV10 single point with band energies (10 atoms, 24 k-points, bands at 11 k-points, cell with vacuum): 17 s on 4 vCPUs (AMD EPYC).", "HSE06 single point with band energies (10 atoms, 24 k-points, bands at 7 k-points, cell with vacuum): 28 s on 32 vCPUs (AMD EPYC).", "HSE06 single point with band energies (10 atoms, 48 k-points, bands at 5 k-points): 27 s on 16 vCPUs (AMD EPYC).", "Together these used 41 vCPU-minutes."]}}